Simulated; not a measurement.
{"formula": "SbF4", "space_group": "P2_1/c", "property": "infrared spectrum", "method": {"name": "r²SCAN+rVV10, from the harmonic vibrations at Γ and the Born charges, with the response to a field in r²SCAN", "program": "dft", "known_error": "In our tests of r²SCAN on 200 measured infrared and Raman lines of 41 crystals, half of the frequencies were within 1.6% and nine in ten within 7%, soft ones worst, but no intensity was compared with a measurement."}, "notes": ["By symmetry, the optical modes are 60Ag + 60Bg, seen in Raman spectra alone; and 59Au + 58Bu, seen in infrared spectra alone.", "Only a few kinds of bond are examined in naming a mode's motion, so it may also stretch others.", "The lines are at their harmonic, transverse frequencies. Stability away from Γ wasn't calculated. Intensities are areas, averaged over directions and for a mole of the formula as it's written. A relative one has the largest as 100, and is null where symmetry forbids the line. Brackets give the direction of the field that is absorbed. Only the main shares of the kinetic energy are given.", "The values leave out spin–orbit coupling.", "The remaining notes are on the crystal's structure and ground state.", "The gap of a halide in r²SCAN+rVV10 is typically 25 to 35% too narrow, by our tests."], "caution": "Some of these results are doubtful; see the notes after them.", "values": {"infrared_active_lines": 117, "strongest_line_cm-1": 357, "its_intensity_km_per_mol": 121, "total_intensity_km_per_mol": 1451, "highest_polar_longitudinal_frequency_cm-1": 706, "lines": [{"frequency_cm-1": 28, "symmetry": "Ag", "relative_intensity": null, "raman_active": true, "kinetic_energy": "Sb 55%, F 45%"}, {"frequency_cm-1": 34, "symmetry": "Au (∥ b)", "relative_intensity": 1, "raman_active": false, "kinetic_energy": "F 52%, Sb 48%"}, {"frequency_cm-1": 35, "symmetry": "Bg", "relative_intensity": null, "raman_active": true, "kinetic_energy": "F 52%, Sb 48%"}, {"frequency_cm-1": 39, "symmetry": "Ag", "relative_intensity": null, "raman_active": true, "kinetic_energy": "F 70%, Sb 30%"}, {"frequency_cm-1": 40, "symmetry": "Bu (⊥ b)", "relative_intensity": 9, "raman_active": false, "kinetic_energy": "Sb 51%, F 49%"}, {"frequency_cm-1": 41, "symmetry": "Bg", "relative_intensity": null, "raman_active": true, "kinetic_energy": "F 60%, Sb 40%"}, {"frequency_cm-1": 42, "symmetry": "Ag", "relative_intensity": null, "raman_active": true, "kinetic_energy": "F 54%, Sb 46%"}, {"frequency_cm-1": 43, "symmetry": "Au (∥ b)", "relative_intensity": 0, "raman_active": false, "kinetic_energy": "Sb 53%, F 47%"}, {"frequency_cm-1": 46, "symmetry": "Au (∥ b)", "relative_intensity": 0, "raman_active": false, "kinetic_energy": "F 53%, Sb 47%"}, {"frequency_cm-1": 47, "symmetry": "Bg", "relative_intensity": null, "raman_active": true, "kinetic_energy": "F 75%, Sb 25%"}, {"frequency_cm-1": 47, "symmetry": "Bu (⊥ b)", "relative_intensity": 19, "raman_active": false, "kinetic_energy": "Sb 57%, F 43%"}, {"frequency_cm-1": 49, "symmetry": "Ag", "relative_intensity": null, "raman_active": true, "kinetic_energy": "Sb 74%, F 26%"}, {"frequency_cm-1": 52, "symmetry": "Bg", "relative_intensity": null, "raman_active": true, "kinetic_energy": "F 65%, Sb 35%"}, {"frequency_cm-1": 53, "symmetry": "Bu (⊥ b)", "relative_intensity": 2, "raman_active": false, "kinetic_energy": "Sb 50%, F 50%"}, {"frequency_cm-1": 55, "symmetry": "Bg", "relative_intensity": null, "raman_active": true, "kinetic_energy": "Sb 55%, F 45%"}, {"frequency_cm-1": 56, "symmetry": "Ag", "relative_intensity": null, "raman_active": true, "kinetic_energy": "Sb 50%, F 50%"}, {"frequency_cm-1": 57, "symmetry": "Bu (⊥ b)", "relative_intensity": 3, "raman_active": false, "kinetic_energy": "F 63%, Sb 37%"}, {"frequency_cm-1": 59, "symmetry": "Au (∥ b)", "relative_intensity": 3, "raman_active": false, "kinetic_energy": "F 77%, Sb 23%"}, {"frequency_cm-1": 59, "symmetry": "Ag", "relative_intensity": null, "raman_active": true, "kinetic_energy": "F 76%, Sb 24%"}, {"frequency_cm-1": 60, "symmetry": "Au (∥ b)", "relative_intensity": 0, "raman_active": false, "kinetic_energy": "F 60%, Sb 40%"}, {"frequency_cm-1": 64, "symmetry": "Ag", "relative_intensity": null, "raman_active": true, "kinetic_energy": "Sb 58%, F 42%"}, {"frequency_cm-1": 64, "symmetry": "Bu (⊥ b)", "relative_intensity": 12, "raman_active": false, "kinetic_energy": "F 57%, Sb 43%"}, {"frequency_cm-1": 64, "symmetry": "Bg", "relative_intensity": null, "raman_active": true, "kinetic_energy": "Sb 54%, F 46%"}, {"frequency_cm-1": 67, "symmetry": "Bg", "relative_intensity": null, "raman_active": true, "kinetic_energy": "F 51%, Sb 49%"}, {"frequency_cm-1": 68, "symmetry": "Au (∥ b)", "relative_intensity": 4, "raman_active": false, "kinetic_energy": "F 52%, Sb 48%"}, {"frequency_cm-1": 70, "symmetry": "Au (∥ b)", "relative_intensity": 12, "raman_active": false, "kinetic_energy": "Sb 61%, F 39%"}, {"frequency_cm-1": 71, "symmetry": "Ag", "relative_intensity": null, "raman_active": true, "kinetic_energy": "F 54%, Sb 46%"}, {"frequency_cm-1": 71, "symmetry": "Bg", "relative_intensity": null, "raman_active": true, "kinetic_energy": "F 62%, Sb 38%"}, {"frequency_cm-1": 74, "symmetry": "Bu (⊥ b)", "relative_intensity": 18, "raman_active": false, "kinetic_energy": "F 90%"}, {"frequency_cm-1": 74, "symmetry": "Au (∥ b)", "relative_intensity": 6, "raman_active": false, "kinetic_energy": "F 76%, Sb 24%"}, {"frequency_cm-1": 74, "symmetry": "Bu (⊥ b)", "relative_intensity": 4, "raman_active": false, "kinetic_energy": "F 78%, Sb 22%"}, {"frequency_cm-1": 75, "symmetry": "Bg", "relative_intensity": null, "raman_active": true, "kinetic_energy": "F 64%, Sb 36%"}, {"frequency_cm-1": 77, "symmetry": "Ag", "relative_intensity": null, "raman_active": true, "kinetic_energy": "F 55%, Sb 45%"}, {"frequency_cm-1": 79, "symmetry": "Bu (⊥ b)", "relative_intensity": 5, "raman_active": false, "kinetic_energy": "F 66%, Sb 34%"}, {"frequency_cm-1": 80, "symmetry": "Bg", "relative_intensity": null, "raman_active": true, "kinetic_energy": "F 73%, Sb 27%"}, {"frequency_cm-1": 81, "symmetry": "Ag", "relative_intensity": null, "raman_active": true, "kinetic_energy": "F 56%, Sb 44%"}, {"frequency_cm-1": 81, "symmetry": "Au (∥ b)", "relative_intensity": 2, "raman_active": false, "kinetic_energy": "F 59%, Sb 41%"}, {"frequency_cm-1": 83, "symmetry": "Bg", "relative_intensity": null, "raman_active": true, "kinetic_energy": "Sb 57%, F 43%"}, {"frequency_cm-1": 86, "symmetry": "Bu (⊥ b)", "relative_intensity": 9, "raman_active": false, "kinetic_energy": "F 53%, Sb 47%"}, {"frequency_cm-1": 87, "symmetry": "Au (∥ b)", "relative_intensity": 0, "raman_active": false, "kinetic_energy": "F 63%, Sb 37%"}, {"frequency_cm-1": 87, "symmetry": "Ag", "relative_intensity": null, "raman_active": true, "kinetic_energy": "F 85%, Sb 15%"}, {"frequency_cm-1": 88, "symmetry": "Au (∥ b)", "relative_intensity": 5, "raman_active": false, "kinetic_energy": "F 82%, Sb 18%"}, {"frequency_cm-1": 88, "symmetry": "Ag", "relative_intensity": null, "raman_active": true, "kinetic_energy": "F 57%, Sb 43%"}, {"frequency_cm-1": 90, "symmetry": "Bg", "relative_intensity": null, "raman_active": true, "kinetic_energy": "F 63%, Sb 37%"}, {"frequency_cm-1": 92, "symmetry": "Bu (⊥ b)", "relative_intensity": 13, "raman_active": false, "kinetic_energy": "F 73%, Sb 27%"}, {"frequency_cm-1": 94, "symmetry": "Ag", "relative_intensity": null, "raman_active": true, "kinetic_energy": "Sb 57%, F 43%"}, {"frequency_cm-1": 94, "symmetry": "Bg", "relative_intensity": null, "raman_active": true, "kinetic_energy": "F 70%, Sb 30%"}, {"frequency_cm-1": 96, "symmetry": "Au (∥ b)", "relative_intensity": 0, "raman_active": false, "kinetic_energy": "F 50%, Sb 50%"}, {"frequency_cm-1": 97, "symmetry": "Ag", "relative_intensity": null, "raman_active": true, "kinetic_energy": "F 71%, Sb 29%"}, {"frequency_cm-1": 98, "symmetry": "Bu (⊥ b)", "relative_intensity": 4, "raman_active": false, "kinetic_energy": "F 62%, Sb 38%"}, {"frequency_cm-1": 100, "symmetry": "Au (∥ b)", "relative_intensity": 0, "raman_active": false, "kinetic_energy": "F 90%"}, {"frequency_cm-1": 102, "symmetry": "Bu (⊥ b)", "relative_intensity": 9, "raman_active": false, "kinetic_energy": "F 65%, Sb 35%"}, {"frequency_cm-1": 103, "symmetry": "Bg", "relative_intensity": null, "raman_active": true, "kinetic_energy": "F 80%, Sb 20%"}, {"frequency_cm-1": 104, "symmetry": "Ag", "relative_intensity": null, "raman_active": true, "kinetic_energy": "F 81%, Sb 19%"}, {"frequency_cm-1": 108, "symmetry": "Au (∥ b)", "relative_intensity": 0, "raman_active": false, "kinetic_energy": "F 81%, Sb 19%"}, {"frequency_cm-1": 108, "symmetry": "Ag", "relative_intensity": null, "raman_active": true, "kinetic_energy": "F 78%, Sb 22%"}, {"frequency_cm-1": 109, "symmetry": "Bg", "relative_intensity": null, "raman_active": true, "kinetic_energy": "F 82%, Sb 18%"}, {"frequency_cm-1": 109, "symmetry": "Bu (⊥ b)", "relative_intensity": 11, "raman_active": false, "kinetic_energy": "F 71%, Sb 29%"}, {"frequency_cm-1": 111, "symmetry": "Au (∥ b)", "relative_intensity": 0, "raman_active": false, "kinetic_energy": "F 69%, Sb 31%"}, {"frequency_cm-1": 112, "symmetry": "Bu (⊥ b)", "relative_intensity": 4, "raman_active": false, "kinetic_energy": "F 72%, Sb 28%"}, {"frequency_cm-1": 115, "symmetry": "Bg", "relative_intensity": null, "raman_active": true, "kinetic_energy": "F 62%, Sb 38%"}, {"frequency_cm-1": 115, "symmetry": "Bu (⊥ b)", "relative_intensity": 0, "raman_active": false, "kinetic_energy": "F 68%, Sb 32%"}, {"frequency_cm-1": 116, "symmetry": "Au (∥ b)", "relative_intensity": 16, "raman_active": false, "kinetic_energy": "F 57%, Sb 43%"}, {"frequency_cm-1": 118, "symmetry": "Bg", "relative_intensity": null, "raman_active": true, "kinetic_energy": "F 57%, Sb 43%"}, {"frequency_cm-1": 119, "symmetry": "Ag", "relative_intensity": null, "raman_active": true, "kinetic_energy": "F 83%, Sb 17%"}, {"frequency_cm-1": 126, "symmetry": "Bu (⊥ b)", "relative_intensity": 7, "raman_active": false, "kinetic_energy": "F 73%, Sb 27%"}, {"frequency_cm-1": 127, "symmetry": "Ag", "relative_intensity": null, "raman_active": true, "kinetic_energy": "F 68%, Sb 32%"}, {"frequency_cm-1": 129, "symmetry": "Bg", "relative_intensity": null, "raman_active": true, "kinetic_energy": "Sb 51%, F 49%"}, {"frequency_cm-1": 131, "symmetry": "Au (∥ b)", "relative_intensity": 0, "raman_active": false, "kinetic_energy": "Sb 58%, F 42%"}, {"frequency_cm-1": 137, "symmetry": "Bg", "relative_intensity": null, "raman_active": true, "kinetic_energy": "F 77%, Sb 23%"}, {"frequency_cm-1": 137, "symmetry": "Au (∥ b)", "relative_intensity": 18, "raman_active": false, "kinetic_energy": "F 77%, Sb 23%"}, {"frequency_cm-1": 138, "symmetry": "Ag", "relative_intensity": null, "raman_active": true, "kinetic_energy": "F 81%, Sb 19%"}, {"frequency_cm-1": 139, "symmetry": "Bu (⊥ b)", "relative_intensity": 8, "raman_active": false, "kinetic_energy": "F 87%"}, {"frequency_cm-1": 142, "symmetry": "Ag", "relative_intensity": null, "raman_active": true, "kinetic_energy": "F 62%, Sb 38%"}, {"frequency_cm-1": 144, "symmetry": "Bg", "relative_intensity": null, "raman_active": true, "kinetic_energy": "F 70%, Sb 30%"}, {"frequency_cm-1": 146, "symmetry": "Au (∥ b)", "relative_intensity": 0, "raman_active": false, "kinetic_energy": "F 73%, Sb 27%"}, {"frequency_cm-1": 146, "symmetry": "Bu (⊥ b)", "relative_intensity": 5, "raman_active": false, "kinetic_energy": "Sb 51%, F 49%"}, {"frequency_cm-1": 150, "symmetry": "Au (∥ b)", "relative_intensity": 33, "raman_active": false, "kinetic_energy": "F 83%, Sb 17%"}, {"frequency_cm-1": 151, "symmetry": "Ag", "relative_intensity": null, "raman_active": true, "kinetic_energy": "F 80%, Sb 20%"}, {"frequency_cm-1": 153, "symmetry": "Bu (⊥ b)", "relative_intensity": 27, "raman_active": false, "kinetic_energy": "F 82%, Sb 18%"}, {"frequency_cm-1": 156, "symmetry": "Bg", "relative_intensity": null, "raman_active": true, "kinetic_energy": "F 84%, Sb 16%"}, {"frequency_cm-1": 166, "symmetry": "Ag", "relative_intensity": null, "raman_active": true, "kinetic_energy": "F 81%, Sb 19%"}, {"frequency_cm-1": 171, "symmetry": "Bu (⊥ b)", "relative_intensity": 1, "raman_active": false, "kinetic_energy": "F 74%, Sb 26%"}, {"frequency_cm-1": 173, "symmetry": "Bg", "relative_intensity": null, "raman_active": true, "kinetic_energy": "F 96%"}, {"frequency_cm-1": 174, "symmetry": "Au (∥ b)", "relative_intensity": 0, "raman_active": false, "kinetic_energy": "F 97%"}, {"frequency_cm-1": 176, "symmetry": "Ag", "relative_intensity": null, "raman_active": true, "kinetic_energy": "F 98%"}, {"frequency_cm-1": 176, "symmetry": "Bu (⊥ b)", "relative_intensity": 3, "raman_active": false, "kinetic_energy": "F 96%"}, {"frequency_cm-1": 177, "symmetry": "Bu (⊥ b)", "relative_intensity": 0, "raman_active": false, "kinetic_energy": "F 98%"}, {"frequency_cm-1": 178, "symmetry": "Au (∥ b)", "relative_intensity": 0, "raman_active": false, "kinetic_energy": "F 97%"}, {"frequency_cm-1": 181, "symmetry": "Ag", "relative_intensity": null, "raman_active": true, "kinetic_energy": "F 94%"}, {"frequency_cm-1": 181, "symmetry": "Au (∥ b)", "relative_intensity": 3, "raman_active": false, "kinetic_energy": "F 96%"}, {"frequency_cm-1": 181, "symmetry": "Bg", "relative_intensity": null, "raman_active": true, "kinetic_energy": "F 97%"}, {"frequency_cm-1": 185, "symmetry": "Bu (⊥ b)", "relative_intensity": 0, "raman_active": false, "kinetic_energy": "F 96%"}, {"frequency_cm-1": 185, "symmetry": "Ag", "relative_intensity": null, "raman_active": true, "kinetic_energy": "F 97%"}, {"frequency_cm-1": 186, "symmetry": "Bg", "relative_intensity": null, "raman_active": true, "kinetic_energy": "F 95%"}, {"frequency_cm-1": 187, "symmetry": "Bu (⊥ b)", "relative_intensity": 2, "raman_active": false, "kinetic_energy": "F 96%"}, {"frequency_cm-1": 189, "symmetry": "Au (∥ b)", "relative_intensity": 0, "raman_active": false, "kinetic_energy": "F 94%"}, {"frequency_cm-1": 191, "symmetry": "Ag", "relative_intensity": null, "raman_active": true, "kinetic_energy": "F 97%"}, {"frequency_cm-1": 195, "symmetry": "Bg", "relative_intensity": null, "raman_active": true, "kinetic_energy": "F 98%"}, {"frequency_cm-1": 195, "symmetry": "Ag", "relative_intensity": null, "raman_active": true, "kinetic_energy": "F 97%"}, {"frequency_cm-1": 197, "symmetry": "Bg", "relative_intensity": null, "raman_active": true, "kinetic_energy": "F 88%"}, {"frequency_cm-1": 197, "symmetry": "Au (∥ b)", "relative_intensity": 0, "raman_active": false, "kinetic_energy": "F 91%"}, {"frequency_cm-1": 198, "symmetry": "Bu (⊥ b)", "relative_intensity": 0, "raman_active": false, "kinetic_energy": "F 97%"}, {"frequency_cm-1": 204, "symmetry": "Ag", "relative_intensity": null, "raman_active": true, "kinetic_energy": "F 87%"}, {"frequency_cm-1": 205, "symmetry": "Bu (⊥ b)", "relative_intensity": 0, "raman_active": false, "kinetic_energy": "F 91%"}, {"frequency_cm-1": 205, "symmetry": "Au (∥ b)", "relative_intensity": 9, "raman_active": false, "kinetic_energy": "F 93%"}, {"frequency_cm-1": 205, "symmetry": "Bg", "relative_intensity": null, "raman_active": true, "kinetic_energy": "F 89%"}, {"frequency_cm-1": 213, "symmetry": "Bu (⊥ b)", "relative_intensity": 2, "raman_active": false, "kinetic_energy": "F 91%"}, {"frequency_cm-1": 213, "symmetry": "Ag", "relative_intensity": null, "raman_active": true, "kinetic_energy": "F 90%"}, {"frequency_cm-1": 214, "symmetry": "Au (∥ b)", "relative_intensity": 0, "raman_active": false, "kinetic_energy": "F 96%"}, {"frequency_cm-1": 216, "symmetry": "Bg", "relative_intensity": null, "raman_active": true, "kinetic_energy": "F 97%"}, {"frequency_cm-1": 220, "symmetry": "Au (∥ b)", "relative_intensity": 0, "raman_active": false, "kinetic_energy": "F 78%, Sb 22%"}, {"frequency_cm-1": 224, "symmetry": "Ag", "relative_intensity": null, "raman_active": true, "kinetic_energy": "F 91%"}, {"frequency_cm-1": 225, "symmetry": "Bu (⊥ b)", "relative_intensity": 0, "raman_active": false, "kinetic_energy": "F 89%"}, {"frequency_cm-1": 228, "symmetry": "Bg", "relative_intensity": null, "raman_active": true, "kinetic_energy": "F 82%, Sb 18%"}, {"frequency_cm-1": 229, "symmetry": "Au (∥ b)", "relative_intensity": 17, "raman_active": false, "kinetic_energy": "F 90%"}, {"frequency_cm-1": 234, "symmetry": "Bg", "relative_intensity": null, "raman_active": true, "kinetic_energy": "F 85%, Sb 15%"}, {"frequency_cm-1": 242, "symmetry": "Au (∥ b)", "relative_intensity": 3, "raman_active": false, "kinetic_energy": "F 92%"}, {"frequency_cm-1": 247, "symmetry": "Bg", "relative_intensity": null, "raman_active": true, "kinetic_energy": "F 89%"}, {"frequency_cm-1": 254, "symmetry": "Ag", "relative_intensity": null, "raman_active": true, "kinetic_energy": "F 86%"}, {"frequency_cm-1": 255, "symmetry": "Bu (⊥ b)", "relative_intensity": 7, "raman_active": false, "kinetic_energy": "F 78%, Sb 22%"}, {"frequency_cm-1": 257, "symmetry": "Au (∥ b)", "relative_intensity": 4, "raman_active": false, "kinetic_energy": "F 79%, Sb 21%"}, {"frequency_cm-1": 258, "symmetry": "Bu (⊥ b)", "relative_intensity": 5, "raman_active": false, "kinetic_energy": "F 82%, Sb 18%"}, {"frequency_cm-1": 259, "symmetry": "Au (∥ b)", "relative_intensity": 1, "raman_active": false, "kinetic_energy": "F 85%, Sb 15%"}, {"frequency_cm-1": 259, "symmetry": "Ag", "relative_intensity": null, "raman_active": true, "kinetic_energy": "F 82%, Sb 18%"}, {"frequency_cm-1": 262, "symmetry": "Bg", "relative_intensity": null, "raman_active": true, "kinetic_energy": "F 85%, Sb 15%"}, {"frequency_cm-1": 262, "symmetry": "Bu (⊥ b)", "relative_intensity": 17, "raman_active": false, "kinetic_energy": "F 87%"}, {"frequency_cm-1": 263, "symmetry": "Ag", "relative_intensity": null, "raman_active": true, "kinetic_energy": "F 84%, Sb 16%"}, {"frequency_cm-1": 263, "symmetry": "Au (∥ b)", "relative_intensity": 0, "raman_active": false, "kinetic_energy": "F 91%"}, {"frequency_cm-1": 264, "symmetry": "Bg", "relative_intensity": null, "raman_active": true, "kinetic_energy": "F 92%"}, {"frequency_cm-1": 265, "symmetry": "Bu (⊥ b)", "relative_intensity": 4, "raman_active": false, "kinetic_energy": "F 94%"}, {"frequency_cm-1": 267, "symmetry": "Ag", "relative_intensity": null, "raman_active": true, "kinetic_energy": "F 92%"}, {"frequency_cm-1": 267, "symmetry": "Bg", "relative_intensity": null, "raman_active": true, "kinetic_energy": "F 88%"}, {"frequency_cm-1": 269, "symmetry": "Bu (⊥ b)", "relative_intensity": 0, "raman_active": false, "kinetic_energy": "F 84%, Sb 16%"}, {"frequency_cm-1": 270, "symmetry": "Au (∥ b)", "relative_intensity": 4, "raman_active": false, "kinetic_energy": "F 80%, Sb 20%"}, {"frequency_cm-1": 271, "symmetry": "Ag", "relative_intensity": null, "raman_active": true, "kinetic_energy": "F 88%"}, {"frequency_cm-1": 272, "symmetry": "Bg", "relative_intensity": null, "raman_active": true, "kinetic_energy": "F 81%, Sb 19%"}, {"frequency_cm-1": 274, "symmetry": "Au (∥ b)", "relative_intensity": 0, "raman_active": false, "kinetic_energy": "F 94%"}, {"frequency_cm-1": 276, "symmetry": "Bu (⊥ b)", "relative_intensity": 33, "raman_active": false, "kinetic_energy": "F 81%, Sb 19%"}, {"frequency_cm-1": 277, "symmetry": "Bg", "relative_intensity": null, "raman_active": true, "kinetic_energy": "F 93%"}, {"frequency_cm-1": 278, "symmetry": "Bg", "relative_intensity": null, "raman_active": true, "kinetic_energy": "F 92%"}, {"frequency_cm-1": 279, "symmetry": "Ag", "relative_intensity": null, "raman_active": true, "kinetic_energy": "F 88%"}, {"frequency_cm-1": 280, "symmetry": "Bu (⊥ b)", "relative_intensity": 2, "raman_active": false, "kinetic_energy": "F 95%"}, {"frequency_cm-1": 281, "symmetry": "Au (∥ b)", "relative_intensity": 0, "raman_active": false, "kinetic_energy": "F 87%"}, {"frequency_cm-1": 281, "symmetry": "Ag", "relative_intensity": null, "raman_active": true, "kinetic_energy": "F 91%"}, {"frequency_cm-1": 282, "symmetry": "Bu (⊥ b)", "relative_intensity": 3, "raman_active": false, "kinetic_energy": "F 90%"}, {"frequency_cm-1": 283, "symmetry": "Au (∥ b)", "relative_intensity": 0, "raman_active": false, "kinetic_energy": "F 91%"}, {"frequency_cm-1": 284, "symmetry": "Bg", "relative_intensity": null, "raman_active": true, "kinetic_energy": "F 81%, Sb 19%"}, {"frequency_cm-1": 285, "symmetry": "Ag", "relative_intensity": null, "raman_active": true, "kinetic_energy": "F 90%"}, {"frequency_cm-1": 286, "symmetry": "Bu (⊥ b)", "relative_intensity": 0, "raman_active": false, "kinetic_energy": "F 88%"}, {"frequency_cm-1": 286, "symmetry": "Au (∥ b)", "relative_intensity": 1, "raman_active": false, "kinetic_energy": "F 84%, Sb 16%"}, {"frequency_cm-1": 288, "symmetry": "Bg", "relative_intensity": null, "raman_active": true, "kinetic_energy": "F 86%"}, {"frequency_cm-1": 289, "symmetry": "Au (∥ b)", "relative_intensity": 2, "raman_active": false, "kinetic_energy": "F 85%"}, {"frequency_cm-1": 290, "symmetry": "Ag", "relative_intensity": null, "raman_active": true, "kinetic_energy": "F 89%"}, {"frequency_cm-1": 290, "symmetry": "Bu (⊥ b)", "relative_intensity": 9, "raman_active": false, "kinetic_energy": "F 85%, Sb 15%"}, {"frequency_cm-1": 291, "symmetry": "Au (∥ b)", "relative_intensity": 4, "raman_active": false, "kinetic_energy": "F 86%"}, {"frequency_cm-1": 292, "symmetry": "Ag", "relative_intensity": null, "raman_active": true, "kinetic_energy": "F 86%"}, {"frequency_cm-1": 294, "symmetry": "Bg", "relative_intensity": null, "raman_active": true, "kinetic_energy": "F 87%"}, {"frequency_cm-1": 294, "symmetry": "Ag", "relative_intensity": null, "raman_active": true, "kinetic_energy": "F 90%"}, {"frequency_cm-1": 294, "symmetry": "Au (∥ b)", "relative_intensity": 1, "raman_active": false, "kinetic_energy": "F 93%"}, {"frequency_cm-1": 294, "symmetry": "Bu (⊥ b)", "relative_intensity": 10, "raman_active": false, "kinetic_energy": "F 90%"}, {"frequency_cm-1": 295, "symmetry": "Bg", "relative_intensity": null, "raman_active": true, "kinetic_energy": "F 84%, Sb 16%"}, {"frequency_cm-1": 296, "symmetry": "Bu (⊥ b)", "relative_intensity": 0, "raman_active": false, "kinetic_energy": "F 91%"}, {"frequency_cm-1": 301, "symmetry": "Bg", "relative_intensity": null, "raman_active": true, "kinetic_energy": "F 89%"}, {"frequency_cm-1": 301, "symmetry": "Ag", "relative_intensity": null, "raman_active": true, "kinetic_energy": "F 91%"}, {"frequency_cm-1": 306, "symmetry": "Bu (⊥ b)", "relative_intensity": 1, "raman_active": false, "kinetic_energy": "F 89%"}, {"frequency_cm-1": 307, "symmetry": "Au (∥ b)", "relative_intensity": 3, "raman_active": false, "kinetic_energy": "F 84%, Sb 16%"}, {"frequency_cm-1": 307, "symmetry": "Ag", "relative_intensity": null, "raman_active": true, "kinetic_energy": "F 88%"}, {"frequency_cm-1": 313, "symmetry": "Bg", "relative_intensity": null, "raman_active": true, "kinetic_energy": "F 84%, Sb 16%"}, {"frequency_cm-1": 317, "symmetry": "Bu (⊥ b)", "relative_intensity": 2, "raman_active": false, "kinetic_energy": "F 87%"}, {"frequency_cm-1": 323, "symmetry": "Ag", "relative_intensity": null, "raman_active": true, "kinetic_energy": "F 85%"}, {"frequency_cm-1": 325, "symmetry": "Au (∥ b)", "relative_intensity": 0, "raman_active": false, "kinetic_energy": "F 87%"}, {"frequency_cm-1": 333, "symmetry": "Bg", "relative_intensity": null, "raman_active": true, "kinetic_energy": "F 82%, Sb 18%"}, {"frequency_cm-1": 357, "symmetry": "Bu (⊥ b)", "relative_intensity": 100, "raman_active": false, "kinetic_energy": "F 87%", "motion": "stretches Sb–F"}, {"frequency_cm-1": 357, "symmetry": "Ag", "relative_intensity": null, "raman_active": true, "kinetic_energy": "F 87%", "motion": "stretches Sb–F"}, {"frequency_cm-1": 402, "symmetry": "Au (∥ b)", "relative_intensity": 90, "raman_active": false, "kinetic_energy": "F 92%", "motion": "stretches Sb–F"}, {"frequency_cm-1": 423, "symmetry": "Bg", "relative_intensity": null, "raman_active": true, "kinetic_energy": "F 93%", "motion": "stretches Sb–F"}, {"frequency_cm-1": 428, "symmetry": "Bg", "relative_intensity": null, "raman_active": true, "kinetic_energy": "F 93%", "motion": "stretches Sb–F"}, {"frequency_cm-1": 432, "symmetry": "Au (∥ b)", "relative_intensity": 0, "raman_active": false, "kinetic_energy": "F 94%", "motion": "stretches Sb–F"}, {"frequency_cm-1": 440, "symmetry": "Bu (⊥ b)", "relative_intensity": 12, "raman_active": false, "kinetic_energy": "F 95%", "motion": "stretches Sb–F"}, {"frequency_cm-1": 443, "symmetry": "Ag", "relative_intensity": null, "raman_active": true, "kinetic_energy": "F 94%", "motion": "stretches Sb–F"}, {"frequency_cm-1": 469, "symmetry": "Au (∥ b)", "relative_intensity": 24, "raman_active": false, "kinetic_energy": "F 95%", "motion": "stretches Sb–F"}, {"frequency_cm-1": 470, "symmetry": "Bg", "relative_intensity": null, "raman_active": true, "kinetic_energy": "F 96%", "motion": "stretches Sb–F"}, {"frequency_cm-1": 482, "symmetry": "Ag", "relative_intensity": null, "raman_active": true, "kinetic_energy": "F 94%", "motion": "stretches Sb–F"}, {"frequency_cm-1": 494, "symmetry": "Bu (⊥ b)", "relative_intensity": 6, "raman_active": false, "kinetic_energy": "F 96%", "motion": "stretches Sb–F"}, {"frequency_cm-1": 495, "symmetry": "Ag", "relative_intensity": null, "raman_active": true, "kinetic_energy": "F 96%", "motion": "stretches Sb–F"}, {"frequency_cm-1": 500, "symmetry": "Bu (⊥ b)", "relative_intensity": 34, "raman_active": false, "kinetic_energy": "F 94%", "motion": "stretches Sb–F"}, {"frequency_cm-1": 524, "symmetry": "Au (∥ b)", "relative_intensity": 6, "raman_active": false, "kinetic_energy": "F 98%", "motion": "stretches Sb–F"}, {"frequency_cm-1": 526, "symmetry": "Bg", "relative_intensity": null, "raman_active": true, "kinetic_energy": "F 94%", "motion": "stretches Sb–F"}, {"frequency_cm-1": 529, "symmetry": "Ag", "relative_intensity": null, "raman_active": true, "kinetic_energy": "F 96%", "motion": "stretches Sb–F"}, {"frequency_cm-1": 529, "symmetry": "Au (∥ b)", "relative_intensity": 1, "raman_active": false, "kinetic_energy": "F 94%", "motion": "stretches Sb–F"}, {"frequency_cm-1": 531, "symmetry": "Bg", "relative_intensity": null, "raman_active": true, "kinetic_energy": "F 96%", "motion": "stretches Sb–F"}, {"frequency_cm-1": 536, "symmetry": "Bg", "relative_intensity": null, "raman_active": true, "kinetic_energy": "F 98%", "motion": "stretches Sb–F"}, {"frequency_cm-1": 539, "symmetry": "Bu (⊥ b)", "relative_intensity": 18, "raman_active": false, "kinetic_energy": "F 95%", "motion": "stretches Sb–F"}, {"frequency_cm-1": 542, "symmetry": "Ag", "relative_intensity": null, "raman_active": true, "kinetic_energy": "F 97%", "motion": "stretches Sb–F"}, {"frequency_cm-1": 552, "symmetry": "Au (∥ b)", "relative_intensity": 0, "raman_active": false, "kinetic_energy": "F 94%", "motion": "stretches Sb–F"}, {"frequency_cm-1": 557, "symmetry": "Bu (⊥ b)", "relative_intensity": 12, "raman_active": false, "kinetic_energy": "F 97%", "motion": "stretches Sb–F"}, {"frequency_cm-1": 583, "symmetry": "Bg", "relative_intensity": null, "raman_active": true, "kinetic_energy": "F 85%, Sb 15%", "motion": "stretches Sb–F"}, {"frequency_cm-1": 585, "symmetry": "Bu (⊥ b)", "relative_intensity": 50, "raman_active": false, "kinetic_energy": "F 88%", "motion": "stretches Sb–F"}, {"frequency_cm-1": 586, "symmetry": "Au (∥ b)", "relative_intensity": 63, "raman_active": false, "kinetic_energy": "F 86%", "motion": "stretches Sb–F"}, {"frequency_cm-1": 588, "symmetry": "Ag", "relative_intensity": null, "raman_active": true, "kinetic_energy": "F 88%", "motion": "stretches Sb–F"}, {"frequency_cm-1": 599, "symmetry": "Bu (⊥ b)", "relative_intensity": 35, "raman_active": false, "kinetic_energy": "F 83%, Sb 17%", "motion": "stretches Sb–F"}, {"frequency_cm-1": 599, "symmetry": "Ag", "relative_intensity": null, "raman_active": true, "kinetic_energy": "F 84%, Sb 16%", "motion": "stretches Sb–F"}, {"frequency_cm-1": 607, "symmetry": "Au (∥ b)", "relative_intensity": 3, "raman_active": false, "kinetic_energy": "F 89%", "motion": "stretches Sb–F"}, {"frequency_cm-1": 608, "symmetry": "Bg", "relative_intensity": null, "raman_active": true, "kinetic_energy": "F 91%", "motion": "stretches Sb–F"}, {"frequency_cm-1": 610, "symmetry": "Au (∥ b)", "relative_intensity": 9, "raman_active": false, "kinetic_energy": "F 91%", "motion": "stretches Sb–F"}, {"frequency_cm-1": 612, "symmetry": "Ag", "relative_intensity": null, "raman_active": true, "kinetic_energy": "F 91%", "motion": "stretches Sb–F"}, {"frequency_cm-1": 612, "symmetry": "Bu (⊥ b)", "relative_intensity": 15, "raman_active": false, "kinetic_energy": "F 92%", "motion": "stretches Sb–F"}, {"frequency_cm-1": 615, "symmetry": "Bg", "relative_intensity": null, "raman_active": true, "kinetic_energy": "F 84%, Sb 16%", "motion": "stretches Sb–F"}, {"frequency_cm-1": 616, "symmetry": "Au (∥ b)", "relative_intensity": 20, "raman_active": false, "kinetic_energy": "F 89%", "motion": "stretches Sb–F"}, {"frequency_cm-1": 620, "symmetry": "Ag", "relative_intensity": null, "raman_active": true, "kinetic_energy": "F 89%", "motion": "stretches Sb–F"}, {"frequency_cm-1": 621, "symmetry": "Ag", "relative_intensity": null, "raman_active": true, "kinetic_energy": "F 89%", "motion": "stretches Sb–F"}, {"frequency_cm-1": 623, "symmetry": "Bu (⊥ b)", "relative_intensity": 90, "raman_active": false, "kinetic_energy": "F 85%", "motion": "stretches Sb–F"}, {"frequency_cm-1": 625, "symmetry": "Bg", "relative_intensity": null, "raman_active": true, "kinetic_energy": "F 91%", "motion": "stretches Sb–F"}, {"frequency_cm-1": 631, "symmetry": "Bu (⊥ b)", "relative_intensity": 19, "raman_active": false, "kinetic_energy": "F 95%", "motion": "stretches Sb–F"}, {"frequency_cm-1": 636, "symmetry": "Au (∥ b)", "relative_intensity": 0, "raman_active": false, "kinetic_energy": "F 91%", "motion": "stretches Sb–F"}, {"frequency_cm-1": 636, "symmetry": "Bg", "relative_intensity": null, "raman_active": true, "kinetic_energy": "F 94%", "motion": "stretches Sb–F"}, {"frequency_cm-1": 647, "symmetry": "Bg", "relative_intensity": null, "raman_active": true, "kinetic_energy": "F 83%, Sb 17%", "motion": "stretches Sb–F"}, {"frequency_cm-1": 647, "symmetry": "Au (∥ b)", "relative_intensity": 8, "raman_active": false, "kinetic_energy": "F 85%, Sb 15%", "motion": "stretches Sb–F"}, {"frequency_cm-1": 648, "symmetry": "Bu (⊥ b)", "relative_intensity": 26, "raman_active": false, "kinetic_energy": "F 88%", "motion": "stretches Sb–F"}, {"frequency_cm-1": 648, "symmetry": "Ag", "relative_intensity": null, "raman_active": true, "kinetic_energy": "F 88%", "motion": "stretches Sb–F"}, {"frequency_cm-1": 659, "symmetry": "Au (∥ b)", "relative_intensity": 21, "raman_active": false, "kinetic_energy": "F 86%", "motion": "stretches Sb–F"}, {"frequency_cm-1": 659, "symmetry": "Ag", "relative_intensity": null, "raman_active": true, "kinetic_energy": "F 86%", "motion": "stretches Sb–F"}, {"frequency_cm-1": 662, "symmetry": "Bu (⊥ b)", "relative_intensity": 8, "raman_active": false, "kinetic_energy": "F 84%, Sb 16%", "motion": "stretches Sb–F"}, {"frequency_cm-1": 662, "symmetry": "Bg", "relative_intensity": null, "raman_active": true, "kinetic_energy": "F 87%", "motion": "stretches Sb–F"}, {"frequency_cm-1": 668, "symmetry": "Ag", "relative_intensity": null, "raman_active": true, "kinetic_energy": "F 84%, Sb 16%", "motion": "stretches Sb–F"}, {"frequency_cm-1": 668, "symmetry": "Au (∥ b)", "relative_intensity": 8, "raman_active": false, "kinetic_energy": "F 85%", "motion": "stretches Sb–F"}, {"frequency_cm-1": 670, "symmetry": "Bu (⊥ b)", "relative_intensity": 35, "raman_active": false, "kinetic_energy": "F 84%, Sb 16%", "motion": "stretches Sb–F"}, {"frequency_cm-1": 675, "symmetry": "Bg", "relative_intensity": null, "raman_active": true, "kinetic_energy": "F 82%, Sb 18%", "motion": "stretches Sb–F"}, {"frequency_cm-1": 679, "symmetry": "Bu (⊥ b)", "relative_intensity": 31, "raman_active": false, "kinetic_energy": "F 81%, Sb 19%", "motion": "stretches Sb–F"}, {"frequency_cm-1": 680, "symmetry": "Bg", "relative_intensity": null, "raman_active": true, "kinetic_energy": "F 81%, Sb 19%", "motion": "stretches Sb–F"}, {"frequency_cm-1": 681, "symmetry": "Ag", "relative_intensity": null, "raman_active": true, "kinetic_energy": "F 82%, Sb 18%", "motion": "stretches Sb–F"}, {"frequency_cm-1": 687, "symmetry": "Au (∥ b)", "relative_intensity": 10, "raman_active": false, "kinetic_energy": "F 81%, Sb 19%", "motion": "stretches Sb–F"}, {"frequency_cm-1": 695, "symmetry": "Bg", "relative_intensity": null, "raman_active": true, "kinetic_energy": "F 79%, Sb 21%", "motion": "stretches Sb–F"}, {"frequency_cm-1": 697, "symmetry": "Au (∥ b)", "relative_intensity": 8, "raman_active": false, "kinetic_energy": "F 79%, Sb 21%", "motion": "stretches Sb–F"}, {"frequency_cm-1": 698, "symmetry": "Bu (⊥ b)", "relative_intensity": 4, "raman_active": false, "kinetic_energy": "F 81%, Sb 19%", "motion": "stretches Sb–F"}, {"frequency_cm-1": 701, "symmetry": "Ag", "relative_intensity": null, "raman_active": true, "kinetic_energy": "F 79%, Sb 21%", "motion": "stretches Sb–F"}]}, "structure": {"cell": {"a": 9.214, "b": 11.864, "c": 11.575, "beta": 107.39}, "sites": [["Sb", "4e", 0.1013, 0.1522, 0.3493], ["Sb", "4e", 0.2558, 0.0737, 0.0575], ["Sb", "4e", 0.2773, 0.6628, 0.9589], ["Sb", "4e", 0.304, 0.0956, 0.7087], ["F", "4e", 0.1075, 0.1744, 0.9558], ["F", "4e", 0.1297, 0.6922, 0.0376], ["F", "4e", 0.142, 0.5515, 0.4878], ["F", "4e", 0.1437, 0.0789, 0.174], ["F", "4e", 0.1477, 0.2015, 0.742], ["F", "4e", 0.1469, 0.5391, 0.8735], ["F", "4e", 0.1526, 0.1101, 0.5417], ["F", "4e", 0.1748, 0.7546, 0.8272], ["F", "4e", 0.173, 0.5219, 0.2307], ["F", "4e", 0.3167, 0.158, 0.3991], ["F", "4e", 0.3585, 0.0757, 0.9376], ["F", "4e", 0.3654, 0.5564, 0.0863], ["F", "4e", 0.3599, 0.2058, 0.1292], ["F", "4e", 0.4006, 0.7208, 0.5431], ["F", "4e", 0.4095, 0.5108, 0.6644], ["F", "4e", 0.4192, 0.6188, 0.8807]], "relaxed_in": "r²SCAN+rVV10", "starting_structure": "a measured one from the Crystallography Open Database"}, "ground_state": {"method": "r²SCAN+rVV10", "program": "dft", "energy_above_hull_meV_per_atom": 0, "magnetic_order": "none"}, "notes_on_the_results": {"notes": ["The second strongest line, at 402 cm⁻¹, is 90% as strong as the strongest, so a small error could make them change places.", "The Born charges, as means over directions and each element's atoms, are 4.22 for Sb and −1.05 for F. A line's dipole needn't follow from the mean Born charges, since their principal values run from 3.24 to 5.31 for Sb and from −3.18 to −0.44 for F."]}, "run_times": {"this_property": ["r²SCAN+rVV10 finite-difference Γ-point phonons with their ground state (80 atoms, 12 k-points): 58 min on 16 vCPUs (Intel Xeon).", "r²SCAN DFPT permittivity and Born charges with their ground state (80 atoms, 12 k-points, further k-points of its own for the field's response): 2.2 min on 16 vCPUs (Intel Xeon).", "Together these used 16 vCPU-hours."]}}